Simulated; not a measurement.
{"formula": "Sc2Au", "space_group": "P-62m", "property": "plasma frequency and Fermi velocity", "method": {"name": "r²SCAN", "program": "The DFT code and BoltzTraP2 26.3.1", "known_error": "In our tests on 28 metals, its plasma frequencies missed the measured ones by 13% in the median and were mostly too high, most of all in the magnets Fe and FeSn, at 1.7 and 2.6 times the measured."}, "notes": ["BoltzTraP2 interpolated the bands from 112 irreducible k-points. The sums over the Fermi surface are at 300 K, without spin–orbit coupling. The plasma frequency is Drude's, unscreened. All electrons are taken to have one mean free path λ, which isn't calculated. Correlations that make electrons heavier are left out."], "caution": "The crystal's structure or ground state is in some doubt; see the notes after the results.", "structure": {"cell": {"a": 6.993, "c": 4.584}, "sites": [["Sc", "3f", 0.4106, 0, 0], ["Sc", "3g", 0.7427, 0, 0.5], ["Au", "1a", 0, 0, 0], ["Au", "2d", "1/3", "2/3", 0.5]], "relaxed_in": "r²SCAN", "starting_structure": "a calculated one from the Alexandria database"}, "values": {"plasma_frequency_eV": 2.0, "rms_fermi_velocity_1e5_m_per_s": 2.35, "resistivity_times_mean_free_path_1e-16_ohm_m2": 31.7, "lowest_plasma_frequency_eV": 1.86, "highest_plasma_frequency_eV": 2.06, "resistivity_times_mean_free_path_along_best_axis_1e-16_ohm_m2": 27.7, "resistivity_times_mean_free_path_along_worst_axis_1e-16_ohm_m2": 44.3}, "ground_state": {"method": "r²SCAN", "program": "dft", "energy_above_hull_meV_per_atom": 68, "magnetic_order": "none"}, "notes_on_the_results": {"notes": ["The plasma frequency is 2.06 eV in the ab plane and 1.86 along c, with a root mean square of 2.00. On their own k-mesh, these sums have 0.60 states per eV and atom at the Fermi level.", "The resistivity times λ is 27.7 × 10⁻¹⁶ Ω m² in the ab plane and 44.3 along c, with a harmonic mean of 31.7.", "The remaining notes are on the crystal's structure and ground state.", "The crystal lies 68 meV per atom above another structure of this formula, one from the Materials Project in space group Pnma."]}, "run_times": {"this_property": ["r²SCAN single point with band energies (9 atoms, 324 k-points, bands at 48 k-points): 37 s on 4 vCPUs (Intel Xeon).", "r²SCAN single point with band energies, 2 runs (9 atoms, 324 k-points): 17 s (bands at 112 k-points) and 32 s (bands at 320 k-points) on 16 vCPUs (Intel Xeon).", "BoltzTraP2, band interpolation and Boltzmann transport, 2 runs (9 atoms, 8 bands): 6 s (48 irreducible k-points) and 6 s (112 irreducible k-points) on 4 vCPUs (Intel Xeon).", "Together these used 16 vCPU-minutes."]}}